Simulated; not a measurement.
{"formula": "Mg2CrN3", "space_group": "Cmc2_1", "property": "phonon spectrum", "method": {"name": "harmonic phonons by finite displacements in r²SCAN", "program": "The DFT code for the forces and phonopy 4.13 for the interpolation, with our own scripts for the force constants and sums", "known_error": "In our tests of r²SCAN on magnetic insulators, mostly with a U, the highest optical frequency at Γ, without any longitudinal shift, was typically 1% from the measured one and at worst 35% (17 crystals), and the entropy, which lacks the spins' part, up to 22% too low (4)."}, "notes": ["The force constants are from frozen waves at 6 distinct wavevectors, on a superlattice that is at least 9 Å across.", "On a superlattice under 10 Å across the displacements may be off by 5% or more, since it has few of the long waves on which they rest.", "The sums over the modes are given whether or not the crystal survives to each temperature, and leave out anharmonicity, thermal expansion and the spins' part.", "An instability between the calculated wavevectors could be missed, as could a weak one to a uniform strain.", "The Debye temperature is that of a Debye spectrum with the same mean frequency, and can lie far from the usual one, which rests on the sound waves.", "The dispersion's lines are in the reciprocal axes of the conventional cell, and run from Γ up to the wave that doubles the primitive cell. A point with * is interpolated, which is least sure for the lowest branches, and can make a real mode imaginary. On a superlattice under 10 Å across, a low mode with * can be off by half or more, as one was in our test of HfVGe. Without the LO–TO splitting, its longitudinal modes may be too low at ζ = 0, and any interpolated point is less sure.", "Wavevectors q are in the reciprocal axes of the conventional cell.", "The remaining notes are on the crystal's structure and ground state.", "r²SCAN can choose the wrong magnetic order, or give one to a crystal that really has none."], "caution": "Some of these results are doubtful; see the notes after them.", "values": {"has_imaginary_modes": false, "highest_frequency_cm-1": 905, "optical_frequencies_at_gamma_cm-1": [202, 217, 246, 248, 249, 262, 268, 274, 325, 330, 343, 364, 370, 377, 392, 404, 405, 411, 453, 465, 468, 538, 543, 556, 562, 562, 635, 640, 669, 766, 777, 777, 857], "frequencies_at_zone_boundary_cm-1": {"q = (0, 0, 1/2)": [102, 102, 147, 147, 164, 164, 169, 169, 231, 231, 322, 322, 331, 331, 381, 381, 389, 389, 400, 400, 458, 458, 496, 496, 550, 550, 551, 551, 627, 627, 676, 676, 776, 776, 811, 811], "q = (1, 0, 0)": [113, 130, 148, 167, 203, 215, 217, 259, 267, 270, 297, 298, 304, 322, 338, 338, 366, 384, 390, 436, 443, 446, 496, 497, 536, 536, 553, 561, 576, 630, 667, 670, 747, 782, 820, 905], "q = (1/2, 1/2, 0)": [121, 149, 159, 163, 173, 217, 226, 255, 275, 283, 286, 290, 305, 310, 321, 333, 374, 395, 396, 429, 447, 461, 491, 508, 531, 545, 549, 553, 566, 633, 673, 696, 751, 827, 834, 853], "q = (1, 0, 1/2)": [124, 124, 148, 148, 203, 203, 208, 208, 216, 216, 254, 254, 312, 312, 362, 362, 403, 403, 421, 421, 438, 438, 501, 501, 546, 546, 553, 553, 625, 625, 668, 668, 803, 803, 836, 836], "q = (1/2, 1/2, 1/2)": [129, 129, 132, 132, 201, 201, 204, 204, 231, 231, 264, 264, 305, 305, 358, 358, 402, 402, 413, 413, 441, 441, 499, 499, 548, 548, 558, 558, 624, 624, 686, 686, 799, 799, 819, 819]}, "dispersion_cm-1": {"(ζ, 0, 0)": {"ζ = 0": [0, 0, 0, 202, 217, 246, 248, 249, 262, 268, 274, 325, 330, 343, 364, 370, 377, 392, 404, 405, 411, 453, 465, 468, 538, 543, 556, 562, 562, 635, 640, 669, 766, 777, 777, 857], "ζ = 1/2*": [70, 83, 141, 196, 213, 228, 229, 235, 265, 265, 284, 306, 312, 318, 353, 362, 380, 389, 391, 418, 430, 460, 487, 487, 535, 540, 552, 560, 567, 633, 652, 670, 761, 777, 800, 881], "ζ = 1": [113, 130, 148, 167, 203, 215, 217, 259, 267, 270, 297, 298, 304, 322, 338, 338, 366, 384, 390, 436, 443, 446, 496, 497, 536, 536, 553, 561, 576, 630, 667, 670, 747, 782, 820, 905]}, "(0, ζ, 0)": {"ζ = 0": [0, 0, 0, 202, 217, 246, 248, 249, 262, 268, 274, 325, 330, 343, 364, 370, 377, 392, 404, 405, 411, 453, 465, 468, 538, 543, 556, 562, 562, 635, 640, 669, 766, 777, 777, 857], "ζ = 1/2*": [108, 130, 138, 190, 197, 198, 222, 259, 268, 290, 291, 295, 304, 314, 319, 348, 382, 382, 389, 434, 434, 465, 487, 504, 532, 547, 550, 556, 565, 633, 673, 702, 752, 814, 829, 865], "ζ = 1": [113, 130, 148, 167, 203, 215, 217, 259, 267, 270, 297, 298, 304, 322, 338, 338, 366, 384, 390, 436, 443, 446, 496, 497, 536, 536, 553, 561, 576, 630, 667, 670, 747, 782, 820, 905]}, "(0, 0, ζ)": {"ζ = 0": [0, 0, 0, 202, 217, 246, 248, 249, 262, 268, 274, 325, 330, 343, 364, 370, 377, 392, 404, 405, 411, 453, 465, 468, 538, 543, 556, 562, 562, 635, 640, 669, 766, 777, 777, 857], "ζ = 1/4*": [84, 85, 115, 167, 179, 189, 213, 215, 215, 282, 293, 310, 348, 360, 368, 375, 390, 395, 396, 397, 423, 461, 478, 482, 542, 545, 557, 559, 586, 639, 663, 670, 777, 777, 779, 844], "ζ = 1/2": [102, 102, 147, 147, 164, 164, 169, 169, 231, 231, 322, 322, 331, 331, 381, 381, 389, 389, 400, 400, 458, 458, 496, 496, 550, 550, 551, 551, 627, 627, 676, 676, 776, 776, 811, 811]}}, "density_of_states": {"bin_width_cm-1": 50, "percent_of_modes": [0, 1, 6, 8, 9, 9, 7, 10, 8, 6, 7, 8, 4, 5, 0, 5, 5, 1, 0]}, "mean_frequency_cm-1": 424, "mean_frequency_by_element_cm-1": {"Mg": 305, "Cr": 360, "N": 524}, "debye_temperature_of_the_mean_frequency_K": 813, "widest_gap_cm-1": 43, "branch_groups": [{"branches": 24, "range_cm-1": [0, 508], "kinetic_energy_percent": {"Mg": 47, "N": 34, "Cr": 19}}, {"branches": 8, "range_cm-1": [531, 704], "kinetic_energy_percent": {"N": 83}}, {"branches": 4, "range_cm-1": [747, 905], "kinetic_energy_percent": {"N": 82, "Cr": 17}}], "zero_point_energy_meV_per_atom": 78.8, "vibrational_free_energy_meV_per_atom": {"50 K": 79, "100 K": 78, "200 K": 72, "298 K": 60, "600 K": -11, "1000 K": -159}, "vibrational_entropy_J_per_K_mol_atoms": {"50 K": 0.5, "100 K": 2.6, "200 K": 8.9, "298 K": 15.0, "600 K": 29.3, "1000 K": 41.2}, "isochoric_heat_capacity_J_per_K_mol_atoms": {"50 K": 1.4, "100 K": 5.4, "200 K": 13.0, "298 K": 17.6, "600 K": 22.6, "1000 K": 24.0}, "isochoric_specific_heat_at_298_K_J_per_g_K": 0.739, "mean_on_site_force_constant_N_per_m": {"Mg": 155, "Cr": 541, "N": 259}, "rms_displacement_along_one_axis_at_298_K_Å": {"Mg": 0.082, "Cr": 0.059, "N": 0.076}, "rms_displacement_along_one_axis_at_0_K_Å": {"Mg": 0.053, "Cr": 0.036, "N": 0.054}, "rms_displacement_by_axis_at_298_K_Å": {"Mg": {"a": 0.073, "b": 0.074, "c": 0.096}, "Cr": {"a": 0.056, "b": 0.057, "c": 0.063}, "N": {"a": 0.072, "b": 0.072, "c": 0.083}}}, "structure": {"cell": {"a": 9.978, "b": 5.821, "c": 4.83}, "sites": [["Mg", "8b", 0.1625, 0.17, 0], ["Cr", "4a", 0, 0.3279, 0.4841], ["N", "4a", 0, 0.3716, 0.1079], ["N", "8b", 0.1492, 0.1844, 0.555]], "relaxed_in": "r²SCAN", "starting_structure": "a calculated one from the Materials Project"}, "ground_state": {"method": "r²SCAN", "program": "dft", "energy_above_hull_meV_per_atom": 26, "magnetic_order": "ferromagnetic"}, "notes_on_the_results": {"notes": ["With so small a gap the electrons are smeared by 0.15 eV, as a metal's are, which can put some of them across it.", "The band gap in r²SCAN is too small for Born charges, so the LO–TO splitting is left out near Γ, and the top of each band of modes may be too low. So may the highest frequency, and any gap between the bands may be too wide or not be real.", "The zone's boundary is listed only where a wave doubles the cell. The softest mode there has 67% of its kinetic energy on Mg and 32% on N. Mg moves furthest.", "The forces are those of its calculated ferromagnetic order at 0 K.", "The remaining notes are on the crystal's structure and ground state.", "Calculated moments can open a gap as narrow as this crystal's in one that is really a metal, as r²SCAN's do in TaSe₂, though a real gap may also be wider."]}, "run_times": {"this_property": ["r²SCAN single point, 90 runs (spin-polarised): from 24 s (12 atoms, 512 k-points) to 95 s (24 atoms, 256 k-points) on 16 vCPUs (AMD EPYC), summing to 94 min.", "phonopy, phonon spectrum and thermal properties from given force constants (12 atoms): 2 s on 4 vCPUs (AMD EPYC).", "phonopy, phonon density of states from given force constants (12 atoms): 2 s on 4 vCPUs (AMD EPYC).", "phonopy, phonon dispersion from given force constants (12 atoms): 1 s on 4 vCPUs (AMD EPYC).", "Together these used 25 vCPU-hours."]}}